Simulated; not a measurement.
{"formula": "SrCu2Ga5", "space_group": "Immm", "property": "electric field gradients and quadrupole couplings", "method": {"name": "r²SCAN", "program": "dft", "known_error": "In our tests on 74 crystals, 83 quadrupole couplings of various elements lay typically 10% from the measured ones, and within 25% four times in five, though small ones can be far off."}, "notes": ["The gradients are for atoms at rest. Vzz is the tensor's principal value of largest size. A coupling is the size of eQVzz/h, for the isotope's tabulated quadrupole moment Q (Stone, IAEA, INDC(NDS)-0833, 2021). A site's number counts its element's sites in the structure's order."], "caution": "Some of these results are doubtful; see the notes after them.", "structure": {"cell": {"a": 4.059, "b": 7.093, "c": 9.868}, "sites": [["Sr", "2a", 0, 0, 0], ["Cu", "4j", 0.5, 0, 0.2592], ["Ga", "2d", 0.5, 0, 0.5], ["Ga", "8l", 0, 0.1894, 0.3491]], "relaxed_in": "r²SCAN", "starting_structure": "a calculated one from the Alexandria database"}, "values": {"sites": {"Sr": {"Vzz_1e21_V_per_m2": 2.64, "asymmetry": 0.42, "isotope": "87Sr", "quadrupole_coupling_size_MHz": 19.5, "highest_NQR_line_MHz": 3.2}, "Cu": {"Vzz_1e21_V_per_m2": 1.03, "asymmetry": 0.32, "Vzz_axis": "along a", "isotope": "63Cu", "quadrupole_coupling_size_MHz": 5.5, "highest_NQR_line_MHz": 2.79}, "Ga1": {"Vzz_1e21_V_per_m2": -7.98, "asymmetry": 0.35, "isotope": "69Ga", "quadrupole_coupling_size_MHz": 33.0, "highest_NQR_line_MHz": 16.8}, "Ga2": {"Vzz_1e21_V_per_m2": -5.98, "asymmetry": 0.39, "isotope": "69Ga", "quadrupole_coupling_size_MHz": 24.7, "highest_NQR_line_MHz": 12.7}}}, "ground_state": {"method": "r²SCAN", "program": "dft", "energy_above_hull_meV_per_atom": 43, "magnetic_order": "none"}, "notes_on_the_results": {"notes": ["By Löwdin's projections, Cu's d orbitals hold 9.69 electrons, and dxy + dx²−y² − (dxz + dyz)/2 − dz² is 0.00, with z along the axis of Vzz. These counts move charge from anions to cations, so they compare only between sites with like neighbours, and to about 0.03 electron. A positive imbalance makes Vzz more positive, but uneven p orbitals, which aren't counted, often outweigh it.", "At Sr, Ga1 and Ga2, a coarser mesh of k-points may change the gradient by up to a quarter, or by 0.04 × 10²¹ V/m² where it is small.", "The remaining notes are on the crystal's structure and ground state.", "The crystal's relaxation began in space group C2/m with 8 atoms in the primitive cell, and ended within 0.03 Å of the higher symmetry of space group Immm."]}, "run_times": {"this_property": ["r²SCAN single point with electric field gradients, 2 runs (8 atoms): 14 s (1,536 k-points) and 20 s (2,800 k-points) on 16 vCPUs (AMD EPYC).", "r²SCAN single point (8 atoms, 640 k-points): 27 s on 4 vCPUs (AMD EPYC).", "Together these used 11 vCPU-minutes."]}}